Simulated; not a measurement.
{"formula": "YSc3O6", "space_group": "P2_1/m", "property": "point defect", "of": {"defect": "N on O's site", "site": ["O", "2e", 0.9243, 0.25, 0.5924]}, "method": {"name": "HSE06 supercell at one k-point, with the atoms held where r²SCAN left them after a search in PBEsol, and corrected for its size", "program": "VASP 6.6.1, with our DFT code for the band gap and the permittivities, and pydefect 0.10.1 for the correction", "known_error": "Only two deep acceptors' levels were checked, which were 0.06 and 0.13 eV deeper than measured."}, "notes": ["Each charge's spin was chosen in PBEsol, at a k-point that splits degenerate levels, so a higher one may be the true one. Only the nearest neighbours are listed, so longer bonds may be left out.", "The remaining notes are on the crystal's structure and ground state.", "The gap in r²SCAN is typically 20 to 30% too narrow, by our tests."], "caution": "Some of these results are doubtful; see the notes after them.", "structure": {"cell": {"a": 8.65, "b": 3.183, "c": 8.791, "beta": 108.04}, "sites": [["Y", "2e", 0.0567, 0.25, 0.1948], ["Sc", "2e", 0.1676, 0.25, 0.5907], ["Sc", "2e", 0.4519, 0.25, 0.3308], ["Sc", "2e", 0.677, 0.25, 0.0091], ["O", "2e", 0.1179, 0.25, 0.9559], ["O", "2e", 0.3975, 0.25, 0.5584], ["O", "2e", 0.465, 0.25, 0.102], ["O", "2e", 0.7219, 0.25, 0.7703], ["O", "2e", 0.7949, 0.25, 0.2573], ["O", "2e", 0.9243, 0.25, 0.5924]], "relaxed_in": "r²SCAN", "starting_structure": "a calculated one from the Alexandria database"}, "values": {"host_band_gap_eV": 4.27, "stable_charges": [3, 2, 1, -1], "further_charges_may_be_stable": true, "transition_levels": [{"charges": "+3/+2", "above_valence_band_eV": 0.26, "below_conduction_band_eV": 4.01}, {"charges": "+2/+1", "above_valence_band_eV": 1.0, "below_conduction_band_eV": 3.27}, {"charges": "+1/-1", "above_valence_band_eV": 1.87, "below_conduction_band_eV": 2.4}]}, "ground_state": {"method": "r²SCAN", "program": "our DFT code", "energy_above_hull_meV_per_atom": 42, "magnetic_order": "none"}, "notes_on_the_results": {"notes": ["Charges from +3 to −1 were calculated, in a supercell of 80 atoms whose images lie 10.2 Å apart. There, at one mean-value k-point, away from Γ, VASP relaxed 16 defect structures with PBEsol, and then, with r²SCAN, the best at each charge that the defect held. A relaxation stops, often at its first step in the second functional, once it is predicted to gain under 4 meV more in the first or 8 meV in the second, and that gain is counted. One that runs out of steps may have up to 50 meV left. The size correction (after Kumagai and Oba) uses a static permittivity of 18 to 22 by axis. Of three sites it is on the one that is lowest at a charge of −1, by 0.24 and 0.24 eV in PBEsol. Its other charges were started only there, and on another site its levels may differ. Of the six sites that O has, only three were calculated.", "VASP then ran HSE06 on five of the defect's structures and on the perfect cell, with the atoms held. Those are the states that were stable in r²SCAN or might become so, and the hybrid hasn't tested any other charge. The valence-band top is the perfect cell's highest level, moved by r²SCAN's step from its k-point to the true top, and the gap of 4.3 eV is HSE06's by our DFT code.", "As the Fermi level rises through the gap, the defect's charge goes from +3 to +2, then +1, then −1. (+3/+2) lies 0.26 eV above the valence-band top and 4.01 eV below the conduction-band bottom. (+2/+1) lies 1.00 eV above the valence-band top and 3.27 eV below the conduction-band bottom. (+1/−1) lies 1.87 eV above the valence-band top and 2.40 eV below the conduction-band bottom. It takes more than one electron at once, but there the charge 0 lies 0.01 eV higher, so near that a negative U isn't shown.", "Counting from the valence-band top, the study from r²SCAN's energies, in the same gap, has (+3/+2) at 0.29 eV; (+2/+1) at 0.96 eV; (+1/0) at 1.60 eV; (0/−1) at 1.87 eV.", "At a charge of −1, it has 3 Sc at 2.08 to 2.16 Å and 2 Y at 2.39 Å, where O had 3 Sc at 2.11 to 2.23 Å and 2 Y at 2.42 Å. At a charge of +1, it has 1 O at 1.54 Å, 2 Sc at 2.33 Å and 2 Y at 2.37 Å, where O had 3 Sc at 2.11 to 2.23 Å and 2 Y at 2.42 Å (of which 1 Sc is now 2.57 Å away), and lies 0.4 Å off the site, and one O atom has moved 0.7 Å towards the defect's site. At a charge of +2, with one unpaired electron and 65% of the atoms' spin on one N, it has 1 O at 1.40 Å, 2 Sc at 2.43 Å and 2 Y at 2.45 Å, where O had 3 Sc at 2.11 to 2.23 Å and 2 Y at 2.42 Å (of which 1 Sc is now 2.80 Å away), and lies 0.6 Å off the site, and one O atom has moved 0.7 Å towards the defect's site. At a charge of +3, with two unpaired electrons and 86% of the atoms' spin on one N and one O, it has 1 O at 1.29 Å and 2 Y at 2.55 Å, where O had 3 Sc at 2.11 to 2.23 Å and 2 Y at 2.42 Å (of which 3 Sc are now 2.50 to 2.99 Å away), and lies 0.8 Å off the site, and one O atom has moved 0.7 Å towards the defect's site.", "At a charge of +3, HSE06 leaves a force of 1.6 eV/Å, net of any in the perfect cell, on an atom, so that state might gain up to some tenths of an eV by relaxing.", "That near the valence-band top, and at so high a charge, (+3/+2) may not lie in the gap at all, given the error of the correction for the cell's size.", "In the study in r²SCAN, the last hole at a charge of +3 is bound hardly more deeply, if at all, than one that traps itself in the perfect crystal, which gains 0.32 eV with its self-interaction avoided. So it may belong or pass to the host, and that charge may not be stable. HSE06 often makes so wide a gap too narrow, by a few tenths of an eV or, in the widest, by over 2 eV, so levels may lie further from one edge or both than is given, and one just inside the true gap may be missed."]}, "run_times": {"this_property": ["Our DFT code, r²SCAN single point (20 atoms, 48 k-points): 11 s on 4 vCPUs (Intel Xeon 6975P-C).", "Our DFT code, HSE06 single point (20 atoms, 30 k-points): 38 s on 16 vCPUs (Intel Xeon).", "Our DFT code, r²SCAN single point with band energies (20 atoms, 84 k-points, bands at 4 k-points): 5 s on 16 vCPUs (AMD EPYC).", "Our DFT code, r²SCAN DFPT Γ-point phonons, permittivity and Born charges with their ground state (20 atoms, 48 k-points, further k-points of its own for the field's response): 5 s on one H100 GPU.", "pydefect, finite-size charge corrections, 21 runs: 2 to 4 s each on 4 vCPUs, summing to 55 s.", "Its runs, timed or not, include those on the perfect crystal, and the semilocal search for the defect's structures."]}}